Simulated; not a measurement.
{"formula": "Sr2MgPt2Al", "space_group": "Ibam", "property": "electric field gradients and quadrupole couplings", "method": {"name": "r²SCAN", "program": "dft", "known_error": "These runs use's own PAW data, which differ from the ground state's."}, "notes": ["The gradients are for atoms at rest. Vzz is the tensor's principal value of largest size. A coupling is the size of eQVzz/h, for the isotope's tabulated quadrupole moment Q (Stone, IAEA, INDC(NDS)-0833, 2021).", "Spin–orbit coupling is left out, which can move the gradients at and beside Pt. In our tests it moved some heavy elements' by next to nothing, and Bi's in Bi₂Se₃ by over half.", "We haven't compared a gradient at Pt with measurement, so the known error doesn't cover it."], "caution": "Some of these results are doubtful; see the notes after them.", "structure": {"cell": {"a": 6.148, "b": 15.091, "c": 6.22}, "sites": [["Sr", "8j", 0.2462, 0.1731, 0], ["Mg", "4a", 0, 0, 0.25], ["Pt", "8j", 0.2273, 0.4039, 0], ["Al", "4b", 0.5, 0, 0.25]], "relaxed_in": "r²SCAN", "starting_structure": "a calculated one from the Alexandria database"}, "values": {"sites": {"Sr": {"Vzz_1e21_V_per_m2": 1.82, "asymmetry": 0.07, "isotope": "87Sr", "quadrupole_coupling_size_MHz": 13.4, "highest_NQR_line_MHz": 2.24}, "Mg": {"Vzz_1e21_V_per_m2": -0.4, "asymmetry": 0.83, "isotope": "25Mg", "quadrupole_coupling_size_MHz": 1.94, "highest_NQR_line_MHz": 0.527}, "Pt": {"Vzz_1e21_V_per_m2": 5.89, "asymmetry": 0.76, "Vzz_axis": "at 76° to its shortest bond (to Al)"}, "Al": {"Vzz_1e21_V_per_m2": 0.35, "asymmetry": 0.49, "isotope": "27Al", "quadrupole_coupling_size_MHz": 1.26, "highest_NQR_line_MHz": 0.361}}}, "ground_state": {"method": "r²SCAN", "program": "dft", "energy_above_hull_meV_per_atom": 1, "magnetic_order": "none"}, "notes_on_the_results": {"notes": ["At Pt, a coarser mesh of k-points changes the gradient by 9%.", "By Löwdin's projections in the DFT code, Pt's d orbitals hold 9.23 electrons, and dxy + dx²−y² − (dxz + dyz)/2 − dz² is −0.06, with z along the axis of Vzz. These counts move charge from anions to cations, so they compare only between sites with like neighbours, and to about 0.03 electron. A positive imbalance makes Vzz more positive, but uneven p orbitals, which aren't counted, often outweigh it.", "The gradient at Pt is what is left of large parts that cancel.", "At Sr, Mg and Al, a coarser mesh of k-points may change the gradient by up to a quarter, or by 0.04 × 10²¹ V/m² where it is small.", "Where the asymmetry is near 1, Vzz's sign and axis say little."]}, "run_times": {"this_property": ["r²SCAN single point with electric field gradients (12 atoms, 864 k-points): 82 s on 4 vCPUs (Intel Xeon).", "r²SCAN single point with electric field gradients on a coarser k-mesh as a check (12 atoms, 320 k-points): 45 s on 4 vCPUs (Intel Xeon).", "r²SCAN single point (12 atoms, 320 k-points): 15 s on 16 vCPUs (AMD EPYC).", "Together these used 12 vCPU-minutes."]}}